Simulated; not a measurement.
{"step": "Si2H6* → 2 SiH3*", "covered_by": "(Cp)*, 4 in the cell, or 2.3 a nm²", "abbreviations": {"Cp": "cyclopentadienyl, C5H5"}, "face": "Mo(110)", "about": "Part of a network of reactions for the thermal atomic layer deposition of Mo on itself. The slab was cut from the crystal at rev-vdW-DF2's lattice (a = 3.149 Å), and is 6.7 Å thick, with its lowest 50% of atoms held. In rev-vdW-DF2's tests of this slab with Cl, CO and an adatom, a finer k-mesh than the energies' moved an energy of adsorption by up to 0.03 eV (1.5%), a wider cell (where the site was the same) by 0.02 eV (0.8%), and more held layers by 0.02 eV (0.9%), where the percentages are of those energies' mean size. ", "method": "Plane-wave PAW DFT in our DFT code. rev-vdW-DF2 made the structures and vibrations, from starts that learned potentials proposed, and r²SCAN+rVV10, optB88-vdW and RPBE are single points on those structures. optB88-vdW is close kin to rev-vdW-DF2, so their agreement shows little. RPBE has no dispersion, so it binds large fragments too weakly, to the slab and to each other. A star marks what is adsorbed. Energies are electronic, with no zero-point energy unless they say so. PET-MAD ran with D3 dispersion. The slab is Mo100, with its lowest 50 atoms held, in a cell of 1.75 nm² by 25 Å, with a dipole correction. Its k-mesh is 2×2 shifted for structures and 3×3 for energies, which are extrapolated from a Gaussian smearing of 0.2 eV. Each energy had a search for lower electronic states. rev-vdW-DF2's also tested for a magnet, and the other methods have spin only where it found one. In a bond or a structure the slab's atoms are marked (s) and the layer's (l), and z is from the slab's highest atom under the layer alone. Atoms count as bonded within 1.22 times the sum of their covalent radii plus 0.1 Å, and hollows of different stacking aren't told apart. Wavenumbers are with the slab held still, so by the reduced mass the stretch of a bond to one of its atoms is too low, by up to about half where that atom is much the lighter. The layer is held still too, so the stretch of a heavy atom's bond to one of its light atoms can be several times too low. The layer's copies are spectators, and whatever the equation names is added to them. Every structure has that same count, which stay whole on the slab but are arranged anew, and its energy is taken against the layer alone, as its own search arranged it, which needn't be the lowest way. What is added can squeeze the spectators into the rest of a small cell, which can cost more than on a wide face at this coverage. Only a metal atom that is added, bare or in a complex, may bond to spectators, and not if one of its ligands is their like. Any other bond to one counts as another species, and so as another step. Whether such a layer would form, or last at a process's temperature, isn't tested here. Each reactant and product is at its lowest found, in a cell of its own with the whole layer. But Si2H6* was sought by landing the free molecule, so a lower form may lie behind a barrier. A path may pass through such a form, and the values still count from the given one.", "the_layer_alone_in_rev-vdW-DF2": {"copies_by_their_bonds": {"C to 1 Mo; C to 2 Mo (×4)": 4}}, "search": "The learned potential PET-MAD began 36 scans and 80 guesses with the bonds half made, and refined the lowest. DFT tried 2 of its lowest paths, and a lower one may exist. Moves between sites, of the spectators too, are taken to be faster than the step.", "known_errors": ["Against 15 barriers of small molecules on Ru, Rh, Ir and NiAl, derived from measurements (three are those of functionals that match molecular beams, one of them RPBE), the mean absolute error was 0.41 eV (46% of the mean size) in rev-vdW-DF2, 0.50 (55%) in r²SCAN+rVV10, 0.35 (39%) in optB88-vdW and 0.16 (18%) in RPBE. On average rev-vdW-DF2 put the 7 from the gas 0.56 eV (77%) too low, the 5 splittings on the surface 0.29 eV (31%) too low and the 3 recombinations 0.28 eV (22%) too high. In rev-vdW-DF2, 29 differences between them of over 0.2 eV (0.87 on average) were 58% off, and 86% had the right sign. So rev-vdW-DF2 missed our pass mark (0.2 eV and 25%, with differences under 50% off and 85% right in sign). RPBE met it. Trends between faces are barely tested. No measured case had a halogen, a precursor or a large ligand, or was on Mo or a silicide.", "That check is of clean faces. Among spectators only two values were checked, water's binding among O on Ru and CO's barrier to burning among O on Rh (with 0.44 of a layer, against the measured 0.5), and the mean absolute error was 0.18 eV (20% of the mean size) in rev-vdW-DF2, 0.33 (37%) in r²SCAN+rVV10, 0.18 (21%) in optB88-vdW and 0.27 (30%) in RPBE. These are too few for a pass.", "A lower arrangement may exist. A fragment that is no step's reactant has seldom had such a start.", "Of 161 random states and tops on covered faces, a search twice as long from another seed found one lower by over 0.1 eV for 29 (18%), by 1.12 eV at most, and only a higher one for 25. It found one for 1 of the 2 that had none.", "In 14 random cases with no spin in the narrower cells, VASP's r²SCAN+rVV10 gave the saddles' heights over their two ends within 0.008 eV of this program's on average (1.0% of their mean size), and 0.04 eV at worst."], "outcome": "On the lowest proposed path DFT couldn't converge this step's saddle, so the barrier is only an estimate, which may be too high or too low. The top is no stationary point: DFT relaxed it with its reacting coordinates held where PET-MAD's path was highest, and with springs on any other bond within the adsorbate that was about to part. Its distances from the slab were held too, as a first relaxation slid away from that point or was otherwise unsound. ", "reaction_energy_eV": {"covered": {"rev-vdW-DF2": -4.2, "r²SCAN+rVV10": -4.71, "optB88-vdW": -3.83, "RPBE": -3.34, "range": "1.37 eV, 34% of their mean size (0.88 eV without RPBE)", "signs": "agree"}}, "in_rev-vdW-DF2": {"apart": {"Si2H6*": "no bond to the slab", "SiH3*": "Si to 3 Mo; H to 1 Mo (×2)"}, "at_the_top": {"bonds_to_the_slab_Å": {"H8–Mo(s)": [2.0]}, "own_bonds_Å": {"Si1–H2": 1.5, "Si1–H3": 1.5, "Si1–H4": 1.5, "Si1–Si5": 2.34, "Si5–H6": 1.5, "Si5–H7": 1.49, "Si5–H8": 1.64}, "bader_charge_e": -0.17, "bader_charges_e": {"Si1": 1.92, "H2": -0.65, "H3": -0.65, "H4": -0.64, "Si5": 1.76, "H6": -0.64, "H7": -0.65, "H8": -0.62}, "work_function_eV": {"the_layer_alone": 3.47, "with_it": 3.56}, "wavenumbers_cm-1": "96i 54 62 97 140 160 337 398 418 452 558 608 662 838 858 900 907 914 1288 2116 2130 2140 2145 2177", "to_the_nearest_spectators_Å": ["Si5–H(l) 2.82", "Si5–H(l) 2.82", "Si5–H(l) 2.94"], "structure_Å": "Si1 0.00 0.00 4.28; H2 1.47 0.04 3.99; H3 -0.47 -1.40 4.04; H4 -0.20 0.32 5.73; Si5 -1.20 1.55 3.00; H6 -0.98 2.88 3.65; H7 -2.65 1.24 3.16; H8 -0.51 1.47 1.52; Mo(s) -1.23 2.39 -0.10; H(l) 1.59 1.98 2.79; H(l) -2.18 -1.06 2.57; H(l) -3.38 3.43 2.43"}}, "notes": ["Some of the clean face's values are from a cell of another width.", "Where a top lies below the reactants or the products, the barrier is only the rise to the higher of those.", "In RPBE the reactant lies above the free molecule at this structure, so barriers and rates from that state mean little there."], "doubts": ["The barrier to getting through the layer from the gas has no estimate here, and may be what limits this step.", "Some of these results are doubtful; see the notes after them."], "notes_on_the_results": {"doubts": ["In rev-vdW-DF2 2 of 5 starts of Si2H6* didn't stay as they were. The lowest of those became SiH3SiH* + 2 H*, 2.88 eV below the given state, which may be short-lived.", "On PET-MAD 38 of 56 starts of Si2H6* broke up, so it may split where it reaches the slab, as most of those starts put it in a ready hole in the layer. Its state is only the lowest that stayed whole."]}, "run_times": ["a search for a fragment's layers with the learned potential PET-MAD (190 atoms): 2,971 s on 16 vCPUs (AMD EPYC).", "anneals by molecular dynamics, and relaxations with a learned potential, and not DFT (140 atoms): 164 s on one shared H100.", "relaxations with a learned potential, and not DFT (140 atoms): 1 s on one shared H100.", "rev-vdW-DF2 relaxation of a slab in our DFT code, 4 runs (140 atoms): 162 to 389 s each on 16 vCPUs (AMD EPYC).", "rev-vdW-DF2 single point on a slab in our DFT code, with a search for lower electronic states, 3 runs (140 to 148 atoms): 88 to 864 s each on 16 vCPUs (AMD EPYC, Intel Xeon).", "a search for a fragment's poses with the learned potential PET-MAD (108 atoms): 342 s on 16 vCPUs (Intel Xeon).", "a search for a fragment's poses among spectators with the learned potential PET-MAD (148 atoms): 857 s on 16 vCPUs (Intel Xeon).", "a search for a step's saddles with the learned potential PET-MAD (148 atoms): 4,174 s on 16 vCPUs (AMD EPYC).", "rev-vdW-DF2 search for a saddle and its ends in our DFT code, with the learned potential PET-MAD choosing the steps (148 atoms): 3,600 s on 16 vCPUs (AMD EPYC).", "r²SCAN+rVV10 single point on a slab in our DFT code, with a search for lower electronic states, 2 runs (140 to 148 atoms): 315 to 330 s each on 16 vCPUs (AMD EPYC).", "optB88-vdW single point on a slab in our DFT code, with a search for lower electronic states, 2 runs (140 to 148 atoms): 108 to 179 s each on 16 vCPUs (AMD EPYC).", "RPBE single point on a slab in our DFT code, with a search for lower electronic states, 2 runs (140 to 148 atoms): 78 to 134 s each on 16 vCPUs (AMD EPYC, Intel Xeon).", "rev-vdW-DF2 relaxation of a held top in our DFT code, with the learned potential PET-MAD choosing the steps (148 atoms): 364 s on 16 vCPUs (AMD EPYC).", "rev-vdW-DF2 force constants of an adsorbate by finite differences in our DFT code, 2 runs (148 atoms): 1,097 to 1,393 s each on 16 vCPUs (Intel Xeon)."]}